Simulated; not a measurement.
{"title": "Diffusion of Sb through Rh, by vacancies", "series": ["Guests in Rh, on the host's site", "Sb in elemental metals, on the host's site"], "method": "Plane-wave PAW DFT in our DFT code, in a neutral periodic cell of the ideal crystal, of fixed size, at 0 K, with no zero-point energy or spin–orbit coupling. The learned potential PET-OMat-S 1.0 proposed starting structures, and gives none of the values. r²SCAN relaxed them with quicker settings: a 2×2×2 k-mesh, a smearing of 0.2 eV, coarser grids, larger cores for a host's late metals, and plane waves that fade out around 390 eV. r²SCAN's energies are single points at those structures, on a 6×6×6 mesh (interpolated from a coarser one) with that cutoff at 450 eV and a search for lower electronic and magnetic states, and are extrapolated from a smearing of 0.1 eV to none. PBEsol, RPBE and optB86b-vdW gave single points on the coarse mesh, with spin only where r²SCAN has moments and with those structures stretched to each one's own lattice, and take r²SCAN's correction for the mesh.", "search": "The potential found 3 forms and tried 17 paths between them. r²SCAN then made 4 relaxations, screened the saddles that could matter by single points, and made 4 climbing-image elastic bands, from bent starts. No saddle's vibrations were calculated. The search allows one vacancy, within 4.9 Å of the guest, and at most one host atom on a wrong site, so it leaves out clusters of vacancies. This is diffusion through the perfect lattice, while in a real film grain boundaries are often much faster.", "definitions": "The migration barrier is the highest saddle of the lowest path found on which the guest can travel without end, over the defect's lowest form. The pair has to travel as a whole, so the vacancy must also get round the guest, or leave it and come back. A binding energy is positive where the two attract. The activation energies are the highest saddle over the lone guest on its site, with and without the cost of making the vacancy, and hold at low temperature while few guests are paired. But where a vacancy costs less than the binding energy, most guests on these sites are paired in equilibrium, so the one with equilibrium vacancies counts from the pair, and equals the migration barrier. Clusters aren't allowed for. A guest that prefers another sort of site has to pay that difference too. A removed host atom joins the host. A relaxation volume is by how much the defect would swell a free crystal, and directions are on the conventional cell's three axes.", "known_errors": "Against measurements, the main method's activation energies were 7% off on average (0.23 eV, and at worst 32% too low, for Pt in Pt) for self-diffusion in 9 metals, and 6% off on average (0.22 eV, and at worst 17% too high, for Al in Zr) for 14 solutes in Ni, W, Ti and Zr. Differences between guests in one host were off by 0.28 eV, which is 74% of their mean size, and 10 of the 11 over 0.3 eV had the right sign. That misses our mark for the differences. The barrier wasn't checked apart from the other terms. In tests, a final mesh 1.6 times as dense moved 9 barriers by 0.01 eV on average (0.4% of their size, and 0.03 eV at most), and 21 vacancies' formation energies by 0.03 eV on average (1.4% of their size, and 0.13 eV at most). Cells of twice the size moved 14 barriers by 0.09 eV on average (3.0% of their size, and 0.39 eV at most), and 12 vacancies' formation energies by 0.07 eV on average (2.3% of their size, and 0.29 eV at most). VASP in our DFT code's place moved 7 barriers by 0.01 eV on average (0.3% of their size, and 0.02 eV at most), and 4 vacancies' formation energies by 0.01 eV on average (0.3% of their size, and 0.02 eV at most). The search can miss a lower path or form. Of 53 routes that a test searched again, twice as hard and with other potentials, 4 ended with a saddle or a resting form over 0.1 eV lower, and 2 with one that much higher, by up to 23% of the barrier. Binding energies are less sure in proportion. The denser mesh moved 7 of them by 0.03 eV on average (9% of their size, and 0.06 eV at most), and the larger cells moved 10 by 0.04 eV (10%, and 0.14 eV at most).", "host": {"name": "Rh", "structure": "face-centred cubic", "space_group": "Fm-3m (225)", "r²SCAN lattice constants, Å": [3.801, 3.801, 3.801], "r²SCAN bulk modulus, GPa": 280, "supercell": "108 sites, at least 11.4 Å from their images"}, "values": {"migration barrier, eV": {"r²SCAN": 1.97, "PBEsol": 2.12, "RPBE": 1.8, "optB86b-vdW": 1.97}, "vacancy's formation energy, eV": {"r²SCAN": 1.84, "PBEsol": 2.17, "RPBE": 1.76, "optB86b-vdW": 2.04}, "activation energy with equilibrium vacancies, eV": {"r²SCAN": 3.38, "PBEsol": 3.76, "RPBE": 3.11, "optB86b-vdW": 3.53}, "binding energy of the lowest pair, eV": {"r²SCAN": 0.43, "PBEsol": 0.53, "RPBE": 0.45, "optB86b-vdW": 0.49}, "activation energy at a fixed concentration of vacancies, eV": {"r²SCAN": 1.54, "PBEsol": 1.59, "RPBE": 1.36, "optB86b-vdW": 1.48}, "r²SCAN binding energy of a pair 4.66 Å apart, partly with the quicker settings, eV": 0.03, "the path's highest hop that moves the guest": {"in which": "the guest moves 2.4 Å", "its top over the lowest pair, eV": {"r²SCAN": 0.91, "PBEsol": 0.92, "RPBE": 0.8, "optB86b-vdW": 0.85}}, "directions": "That barrier is for travel in all three dimensions.", "agreement": "r²SCAN, PBEsol, RPBE and optB86b-vdW put the migration barrier from 1.80 to 2.12 eV, a spread of 16% of r²SCAN's value."}, "rates": {"about": "Each is log₁₀ of a rate in s⁻¹, as ν exp(−E/kT) with that functional's energy. ν is 3.6 THz, the frequency in a sine-shaped well of the limiting hop's r²SCAN height, length and mass. That leaves out the entropy and the number of equivalent hops, which can add two or more decades, and an error of 0.1 eV is 0.75 decades at 400 °C.", "one pair's passages over the highest saddle": {"100 °C": {"r²SCAN": -14.0, "PBEsol": -16.1, "RPBE": -11.8, "optB86b-vdW": -14.1}, "400 °C": {"r²SCAN": -2.2, "PBEsol": -3.3, "RPBE": -0.9, "optB86b-vdW": -2.2}, "800 °C": {"r²SCAN": 3.3, "PBEsol": 2.6, "RPBE": 4.1, "optB86b-vdW": 3.3}}, "one guest atom's, with equilibrium vacancies": {"100 °C": {"r²SCAN": -33.2, "PBEsol": -38.2, "RPBE": -29.5, "optB86b-vdW": -35.1}, "400 °C": {"r²SCAN": -12.8, "PBEsol": -15.6, "RPBE": -10.8, "optB86b-vdW": -13.8}, "800 °C": {"r²SCAN": -3.3, "PBEsol": -5.1, "RPBE": -2.1, "optB86b-vdW": -4.0}}}, "the lowest form, in r²SCAN": {"form": "The guest is on a site of Rh, 0.14 Å from its centre. Empty site: Rh (2.5 Å from the guest).", "guest's nearest atoms' distances, Å": {"Rh": [2.66, 2.66, 2.66, 2.66, 2.73, 2.73, 2.79, 2.79, 2.79, 2.79, 2.84]}, "guest's Bader charge, e": 0.67, "guest's Bader volume, Å³": 16.0, "guest's moment, μB": 0.0, "relaxation volume, Å³": 0.5, "atoms around the guest (x y z from it, Å)": "Rh 0.09 -1.83 -1.93; Rh 0.08 -1.83 1.93; Rh -1.83 0.09 -1.93; Rh -1.83 0.09 1.93; Rh 2.02 -1.83 0.00; Rh -1.83 2.02 0.00; Rh 2.02 0.10 1.92; Rh 2.02 0.10 -1.92; Rh 0.10 2.02 -1.92; Rh 0.10 2.02 1.92; Rh 2.01 2.01 0.00"}, "the highest saddle, in r²SCAN": {"on a hop in which": "an atom of Rh moves 2.58 Å", "that atom's nearest atoms' distances, Å": {"Rh": [2.45, 2.46, 2.47, 2.48, 2.87, 2.91, 2.92, 2.95]}, "guest's nearest atoms' distances, Å": {"Rh": [2.65, 2.66, 2.67, 2.7, 2.73, 2.74, 2.77, 2.77, 2.78, 2.8, 2.8, 3.43]}, "guest's Bader charge, e": 0.68, "guest's Bader volume, Å³": 15.6, "guest's moment, μB": 0.0, "relaxation volume, Å³": 3.4, "atoms around the guest (x y z from it, Å)": "Rh -1.84 -0.01 -1.90; Rh 0.07 -1.84 1.91; Rh -1.86 0.06 1.92; Rh 0.20 -1.83 -1.98; Rh -1.86 2.00 -0.01; Rh 2.02 -1.85 0.00; Rh 0.07 2.00 1.91; Rh 2.00 0.08 1.91; Rh 0.06 1.99 -1.93; Rh 1.97 1.98 -0.01; Rh 2.02 0.09 -1.94; Rh -1.84 -2.75 -0.91"}, "path": {"about": "Energies here are r²SCAN's with the quicker settings, over form A, which is the lowest with the final ones. These hops can be repeated without end, and each round advances the guest by 1.34 Å along [0 1 -1] on average.", "forms": {"A": {"energy, eV": 0.0, "form": "The guest is on a site of Rh, 0.14 Å from its centre. Empty site: Rh (2.5 Å from the guest)."}, "B": {"energy, eV": 0.4, "form": "The guest is on a site of Rh, 0.01 Å from its centre. Empty site: Rh (4.6 Å from the guest)."}}, "hops": [{"from": "A", "to": "B", "in which": "an atom of Rh moves 2.58 Å", "top, eV": 1.88}, {"from": "B", "to": "A", "in which": "an atom of Rh moves 2.58 Å", "top, eV": 1.88}, {"from": "A", "to": "A", "in which": "the guest moves 2.4 Å", "top, eV": 0.93}]}, "run_times": ["r²SCAN relaxation of the perfect supercell, in our DFT code (108 atoms): 53 s on 16 vCPUs (AMD EPYC).", "r²SCAN single points at the full cutoff, on the fine mesh with a search for lower electronic states, and on the coarse mesh, in our DFT code, 2 runs (107 to 108 atoms): 690 to 825 s each on 16 vCPUs (AMD EPYC).", "single points in PBEsol, RPBE, optB86b-vdW, in our DFT code, 2 runs (107 to 108 atoms): 174 to 183 s each on 8 vCPUs (AMD EPYC).", "relaxations of a reference crystal or molecule in each functional, in our DFT code, 4 runs (1 to 6 atoms): 6 to 57 s each on 8 vCPUs (AMD EPYC).", "a search for forms and paths with the learned potential PET-OMat-S 1.0, which only proposes structures (107 atoms): 179 s on 8 vCPUs (AMD EPYC).", "a stretch of the search for the lowest path, which is many r²SCAN relaxations and elastic bands, in our DFT code (107 atoms): 59 s on one H100.", "r²SCAN single points at the full cutoff, on the fine mesh with a search for lower electronic states, and on the coarse mesh, in our DFT code, 5 runs (107 to 108 atoms): 39 to 48 s each on one H100.", "single points in PBEsol, RPBE, optB86b-vdW, in our DFT code, 2 runs (107 to 108 atoms): 15 to 37 s each on one H100.", "a search for single sites' forms with the learned potential PET-OMat-S 1.0, which only proposes structures, 2 runs (107 to 108 atoms): 62 to 76 s each on 4 vCPUs (AMD EPYC, Intel Xeon).", "r²SCAN relaxations of one site, in our DFT code, 2 runs (107 to 108 atoms): 56 to 92 s each on 8 vCPUs (AMD EPYC)."]}